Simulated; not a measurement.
{"formula": "Ba3Pd7Cu2", "space_group": "R-3m", "property": "orbital make-up of the electronic states", "method": {"name": "r²SCAN, with Löwdin's projections of the states", "program": "our DFT code", "known_error": "In our tests on 61 crystals, our DFT code and VASP agreed within 0.05 eV on a centre and 1 point on a share nine times in ten, but another choice of orbitals often changes a share by 10 to 60% of itself, and typically moves a centre by 0.1 eV, or by 0.3 for an early metal's d and 0.7 for a metal's p."}, "notes": ["Our DFT code projects the states on free atoms' orbitals, made orthogonal by Löwdin's method, and our own script averages over energy, so counts and shares are approximate.", "A shell's centre is the mean energy of the middle 80% of its filled states, over all its element's atoms, and its marks are the means around their 10% and 90% points. Its count includes its share of the bonds, so a formally empty shell has one too.", "Energies are from the Fermi level, and states are counted down to −12 eV, or −17 for Ba 5p. A shell may have gaps between its marks, so its centre is a mean and needn't be a level. Weight in a distant band can pull a mark far out, and the centre too.", "Densities of states are of both spins, and are converged to about 5%, except beside narrow peaks and in dips. Those at the Fermi level are averaged over about 0.1 eV, so beside a steep edge they take in its tail.", "The empty d shell of Ba is projected on for the shares, and not for the counts.", "The d shell of Ba is wide enough to take in part of the neighbours' states, so its weight at the Fermi level can be too high.", "These states are calculated without spin–orbit coupling, which would split Ba 5p."], "caution": "Some of these results are doubtful; see the notes after them.", "values": {"filled_shells": {"Ba 5p": {"electrons_per_atom": 5.9, "centre_eV": -13.54, "lower_mark_eV": -14.2, "upper_mark_eV": -12.3}, "Pd 4d": {"electrons_per_atom": 9.5, "centre_eV": -2.53, "lower_mark_eV": -3.9, "upper_mark_eV": -1.1}, "Cu 3d": {"electrons_per_atom": 9.8, "centre_eV": -2.27, "lower_mark_eV": -3.6, "upper_mark_eV": -1.2}}, "states_at_the_fermi_level_per_eV_per_atom": 0.18, "mean_states_per_eV_per_atom_in_ranges_from_the_fermi_level": {"−1.5 to 0 eV": 1.03, "−0.3 to 0 eV": 0.18, "0 to 0.3 eV": 0.22, "0 to 1.5 eV": 0.33}, "shares_at_the_fermi_level_percent": {"Pd 4d": 34, "Ba 5d": 19, "Cu 3d": 4, "the rest": 43}, "states_at_the_fermi_level_per_eV_per_atom_of_its_element": {"Ba 5d": 0.14, "Pd 4d": 0.11, "Cu 3d": 0.039}}, "structure": {"cell": {"a": 5.614, "c": 26.134}, "sites": [["Ba", "3a", 0, 0, 0], ["Ba", "6c", 0, 0, 0.1391], ["Pd", "3b", 0, 0, 0.5], ["Pd", "18h", 0.1664, 0.8336, 0.411], ["Cu", "6c", 0, 0, 0.3329]], "relaxed_in": "r²SCAN", "starting_structure": "a calculated one from the Alexandria database"}, "ground_state": {"method": "r²SCAN", "program": "our DFT code", "energy_above_hull_meV_per_atom": 0, "magnetic_order": "none"}, "notes_on_the_results": {"notes": ["Within 1.5 eV of the Fermi level the density of states, per eV and atom and averaged over about 0.1 eV, is highest (2.56) at the lower end of that range. Within 1.5 eV of the Fermi level it is lowest (0.17) at −0.05 eV.", "The rest of the states lies in shells that aren't named, such as most elements' outer s, or in no orbital, as between the atoms. At the Fermi level it is so large that the named shells are a poor description. Most metals' empty p shells aren't projected on, so their neighbours' counts and shares take in part of that weight."]}, "run_times": {"this_property": ["Our DFT code, r²SCAN single point with density of states, 2 runs (12 atoms, 8×8×8 k-mesh, 14×14×14 k-mesh for the density of states): 47 to 51 s each on 16 vCPUs (AMD EPYC).", "Of these, the runs added for the analysis of the shells (methods run: r²SCAN) used 14 vCPU-minutes.", "Of these, the runs added for the analysis of the Fermi level (methods run: r²SCAN) used 13 vCPU-minutes.", "A calculation may also rest on runs that weren't added for it."]}}